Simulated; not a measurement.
{"series": "Responses to fields and strains: Fluorite oxides with 2 Nb on cation sites and 2 N on anion sites, in a cell of 32 formula units, stress-free", "what_changes": "the host", "about": "These values are gathered from the members' own records, and the series may have further members that aren't given here. A pair of members is compared in the methods that have both. The methods disagree on it if two put it in opposite orders, each by more than any stated margin, and it's otherwise too close to tell if one is within that margin. Signs are counted likewise. A percentage is null where the mean size is within the margin. Agreement between methods doesn't show that they're right.", "quantities": [{"quantity": "the polar phase's mean static permittivity", "methods_and_checks": ["DFT, for one domain at 0 K, from structures that the learned potential PET-MAD proposed. Each functional has its own relaxations. Against measurements, the static permittivity of stress-free cells in r²SCAN+rVV10 had errors of −31 to +145% (8 values) in HfO2 and its alloys and −11 to +27% (6 values) in ZrO2 and its alloys."], "members": [{"member": "Hf0.5Zr0.5O2", "r²SCAN+rVV10": 24.2, "r²SCAN": 25.1, "PBEsol": 25.6, "LDA": 24.0, "HSE06": 24.2}, {"member": "HfO2", "r²SCAN+rVV10": 22.3, "r²SCAN": 23.1, "PBEsol": 23.6, "LDA": 22.3, "HSE06": 22.3}, {"member": "ZrO2", "r²SCAN+rVV10": 26.4, "r²SCAN": 27.3, "PBEsol": 27.6, "LDA": 25.7, "HSE06": 26.3}], "agreement": {"margin": 0.3, "all methods": {"on_each_member's_sign": {"agree": 3, "disagree": 0}, "on_each_pair's_order": {"agree": 3, "disagree": 0}}, "r²SCAN against r²SCAN+rVV10": {"on_each_member's_sign": {"agree": 3, "disagree": 0}, "on_each_pair's_order": {"agree": 3, "disagree": 0}, "mean_difference": 0.867, "mean_absolute_difference_as_percent_of_the_mean_size": 3.6, "mean_absolute_difference_in_changes_between_members_as_percent_of_their_mean_size": 2.4}, "PBEsol against r²SCAN+rVV10": {"on_each_member's_sign": {"agree": 3, "disagree": 0}, "on_each_pair's_order": {"agree": 3, "disagree": 0}, "mean_difference": 1.3, "mean_absolute_difference_as_percent_of_the_mean_size": 5.3, "mean_absolute_difference_in_changes_between_members_as_percent_of_their_mean_size": 4.9}, "LDA against r²SCAN+rVV10": {"on_each_member's_sign": {"agree": 3, "disagree": 0}, "on_each_pair's_order": {"agree": 3, "disagree": 0}, "mean_difference": -0.3, "mean_absolute_difference_as_percent_of_the_mean_size": 1.2, "mean_absolute_difference_in_changes_between_members_as_percent_of_their_mean_size": 17.1}, "HSE06 against r²SCAN+rVV10": {"on_each_member's_sign": {"agree": 3, "disagree": 0}, "on_each_pair's_order": {"agree": 3, "disagree": 0}, "mean_difference": -0.0333, "mean_absolute_difference_as_percent_of_the_mean_size": 0.1, "mean_absolute_difference_in_changes_between_members_as_percent_of_their_mean_size": 2.4}}}, {"quantity": "the polar phase's e33, in C/m²", "methods_and_checks": ["DFT, for one domain at 0 K, from structures that the learned potential PET-MAD proposed. Each functional has its own relaxations. Signs are for an axis along the polarisation, as counted from the fluorite structure. This quantity wasn't checked against measurements in HfO2 or ZrO2."], "members": [{"member": "Hf0.5Zr0.5O2", "r²SCAN+rVV10": -1.53, "r²SCAN": -1.42, "PBEsol": -1.43, "LDA": -1.57, "HSE06": -1.43}, {"member": "HfO2", "r²SCAN+rVV10": -1.39, "r²SCAN": -1.3, "PBEsol": -1.32, "LDA": -1.42, "HSE06": -1.36}, {"member": "ZrO2", "r²SCAN+rVV10": -1.69, "r²SCAN": -1.57, "PBEsol": -1.56, "LDA": -1.73, "HSE06": -1.52}], "agreement": {"margin": 0.015, "all methods": {"on_each_member's_sign": {"agree": 3, "disagree": 0}, "on_each_pair's_order": {"agree": 3, "disagree": 0}}, "r²SCAN against r²SCAN+rVV10": {"on_each_member's_sign": {"agree": 3, "disagree": 0}, "on_each_pair's_order": {"agree": 3, "disagree": 0}, "mean_difference": 0.107, "mean_absolute_difference_as_percent_of_the_mean_size": 6.9, "mean_absolute_difference_in_changes_between_members_as_percent_of_their_mean_size": 10.0}, "PBEsol against r²SCAN+rVV10": {"on_each_member's_sign": {"agree": 3, "disagree": 0}, "on_each_pair's_order": {"agree": 3, "disagree": 0}, "mean_difference": 0.1, "mean_absolute_difference_as_percent_of_the_mean_size": 6.5, "mean_absolute_difference_in_changes_between_members_as_percent_of_their_mean_size": 20.0}, "LDA against r²SCAN+rVV10": {"on_each_member's_sign": {"agree": 3, "disagree": 0}, "on_each_pair's_order": {"agree": 3, "disagree": 0}, "mean_difference": -0.0367, "mean_absolute_difference_as_percent_of_the_mean_size": 2.4, "mean_absolute_difference_in_changes_between_members_as_percent_of_their_mean_size": 3.3}, "HSE06 against r²SCAN+rVV10": {"on_each_member's_sign": {"agree": 3, "disagree": 0}, "on_each_pair's_order": {"agree": 3, "disagree": 0}, "mean_difference": 0.1, "mean_absolute_difference_as_percent_of_the_mean_size": 6.5, "mean_absolute_difference_in_changes_between_members_as_percent_of_their_mean_size": 46.7}}}, {"quantity": "the polar phase's d33 with its plane clamped, in pm/V", "methods_and_checks": ["DFT, for one domain at 0 K, from structures that the learned potential PET-MAD proposed. Each functional has its own relaxations. Signs are for an axis along the polarisation, as counted from the fluorite structure. This quantity wasn't checked against measurements in HfO2 or ZrO2."], "members": [{"member": "Hf0.5Zr0.5O2", "r²SCAN+rVV10": -3.85, "r²SCAN": -3.57, "PBEsol": -3.75, "LDA": -3.97, "HSE06": -3.5}, {"member": "HfO2", "r²SCAN+rVV10": -3.38, "r²SCAN": -3.15, "PBEsol": -3.34, "LDA": -3.47, "HSE06": -3.24}, {"member": "ZrO2", "r²SCAN+rVV10": -4.44, "r²SCAN": -4.07, "PBEsol": -4.22, "LDA": -4.55, "HSE06": -3.8}], "agreement": {"margin": 0.05, "all methods": {"on_each_member's_sign": {"agree": 3, "disagree": 0}, "on_each_pair's_order": {"agree": 3, "disagree": 0}}, "r²SCAN against r²SCAN+rVV10": {"on_each_member's_sign": {"agree": 3, "disagree": 0}, "on_each_pair's_order": {"agree": 3, "disagree": 0}, "mean_difference": 0.293, "mean_absolute_difference_as_percent_of_the_mean_size": 7.5, "mean_absolute_difference_in_changes_between_members_as_percent_of_their_mean_size": 13.2}, "PBEsol against r²SCAN+rVV10": {"on_each_member's_sign": {"agree": 3, "disagree": 0}, "on_each_pair's_order": {"agree": 3, "disagree": 0}, "mean_difference": 0.12, "mean_absolute_difference_as_percent_of_the_mean_size": 3.1, "mean_absolute_difference_in_changes_between_members_as_percent_of_their_mean_size": 17.0}, "LDA against r²SCAN+rVV10": {"on_each_member's_sign": {"agree": 3, "disagree": 0}, "on_each_pair's_order": {"agree": 3, "disagree": 0}, "mean_difference": -0.107, "mean_absolute_difference_as_percent_of_the_mean_size": 2.7, "mean_absolute_difference_in_changes_between_members_as_percent_of_their_mean_size": 2.8}, "HSE06 against r²SCAN+rVV10": {"on_each_member's_sign": {"agree": 3, "disagree": 0}, "on_each_pair's_order": {"agree": 3, "disagree": 0}, "mean_difference": 0.377, "mean_absolute_difference_as_percent_of_the_mean_size": 9.7, "mean_absolute_difference_in_changes_between_members_as_percent_of_their_mean_size": 47.2}}}, {"quantity": "the tetragonal phase's mean static permittivity", "methods_and_checks": ["DFT, for one domain at 0 K, from structures that the learned potential PET-MAD proposed. Each functional has its own relaxations. Against measurements, the static permittivity of stress-free cells in r²SCAN+rVV10 had errors of −31 to +145% (8 values) in HfO2 and its alloys and −11 to +27% (6 values) in ZrO2 and its alloys."], "members": [{"member": "Hf0.5Zr0.5O2", "note": "In r²SCAN the tetragonal cell has distorted with the cell's own period, and only 43% of the Hf and Zr that could have eight bonds keep them. That can halve its permittivity. The other methods are in a less distorted form.", "r²SCAN+rVV10": 59.2, "r²SCAN": 40.5, "PBEsol": 65.0, "LDA": 47.6, "HSE06": 55.9}, {"member": "HfO2", "note": "In r²SCAN, PBEsol and HSE06 the tetragonal cell has distorted with the cell's own period, and only 30 to 47% of the Hf and Zr that could have eight bonds keep them. That can halve its permittivity. The other methods are in a less distorted form. In r²SCAN+rVV10 the tetragonal cell would deform if it were wholly free, so its permittivity is only that of a held cell. The other methods weren't tested for that.", "PBEsol": 33.3, "LDA": 55.7, "HSE06": 28.6}, {"member": "ZrO2", "r²SCAN+rVV10": 49.5, "r²SCAN": 53.7, "PBEsol": 53.3, "LDA": 41.3, "HSE06": 49.2}]}, {"quantity": "the monoclinic phase's mean static permittivity", "methods_and_checks": ["DFT, for one domain at 0 K, from structures that the learned potential PET-MAD proposed. Each functional has its own relaxations. Against measurements, the static permittivity of stress-free cells in r²SCAN+rVV10 had errors of −31 to +145% (8 values) in HfO2 and its alloys and −11 to +27% (6 values) in ZrO2 and its alloys."], "members": [{"member": "Hf0.5Zr0.5O2", "r²SCAN+rVV10": 19.2, "r²SCAN": 19.6, "PBEsol": 20.1, "LDA": 19.2, "HSE06": 18.8}, {"member": "HfO2", "r²SCAN+rVV10": 18.3, "r²SCAN": 18.7, "PBEsol": 19.2, "LDA": 18.4, "HSE06": 18.0}, {"member": "ZrO2", "r²SCAN+rVV10": 20.8, "r²SCAN": 21.1, "PBEsol": 21.6, "LDA": 20.4, "HSE06": 20.3}], "agreement": {"margin": 0.2, "all methods": {"on_each_member's_sign": {"agree": 3, "disagree": 0}, "on_each_pair's_order": {"agree": 3, "disagree": 0}}, "r²SCAN against r²SCAN+rVV10": {"on_each_member's_sign": {"agree": 3, "disagree": 0}, "on_each_pair's_order": {"agree": 3, "disagree": 0}, "mean_difference": 0.367, "mean_absolute_difference_as_percent_of_the_mean_size": 1.9, "mean_absolute_difference_in_changes_between_members_as_percent_of_their_mean_size": 4.0}, "PBEsol against r²SCAN+rVV10": {"on_each_member's_sign": {"agree": 3, "disagree": 0}, "on_each_pair's_order": {"agree": 3, "disagree": 0}, "mean_difference": 0.867, "mean_absolute_difference_as_percent_of_the_mean_size": 4.5, "mean_absolute_difference_in_changes_between_members_as_percent_of_their_mean_size": 4.0}, "LDA against r²SCAN+rVV10": {"on_each_member's_sign": {"agree": 3, "disagree": 0}, "on_each_pair's_order": {"agree": 3, "disagree": 0}, "mean_difference": -0.1, "mean_absolute_difference_as_percent_of_the_mean_size": 0.9, "mean_absolute_difference_in_changes_between_members_as_percent_of_their_mean_size": 20.0}, "HSE06 against r²SCAN+rVV10": {"on_each_member's_sign": {"agree": 3, "disagree": 0}, "on_each_pair's_order": {"agree": 3, "disagree": 0}, "mean_difference": -0.4, "mean_absolute_difference_as_percent_of_the_mean_size": 2.1, "mean_absolute_difference_in_changes_between_members_as_percent_of_their_mean_size": 8.0}}}]}